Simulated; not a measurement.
{"formula": "FrScS2", "space_group": "R-3m", "property": "refractive index and optical absorption", "method": {"name": "r²SCAN+rVV10 by independent particles, moved to HSE06's gap, without excitons, local fields, phonons or spin–orbit coupling", "program": "dft", "known_error": "In our tests on 54 crystals with direct gaps over 1.2 eV, it missed the refractive index measured below the gap by 3% on average, while Abbe numbers were about a quarter too high, and absorption near the edge was often only half the measured."}, "notes": ["The onsets share the error of HSE06's gap. In our tests on 150 semiconductors to which it gave 1 to 4 eV, HSE06 missed the measured gap by 0.3 eV on average, and was up to about 1 eV too narrow in ionic ones.", "The remaining notes are on the crystal's structure and ground state.", "Nearly all the compounds of Fr from which the hull is built are copies of like elements' compounds, so a missing competing phase is likelier than usual.", "The gap in r²SCAN+rVV10 is typically 20 to 30% too narrow, by our tests."], "caution": "Some of these results are doubtful; see the notes after them.", "structure": {"cell": {"a": 3.881, "c": 24.186}, "sites": [["Fr", "3a", 0, 0, 0], ["Sc", "3b", 0, 0, 0.5], ["S", "6c", 0, 0, 0.2235]], "relaxed_in": "r²SCAN+rVV10", "starting_structure": "a guess, made by putting other elements into another crystal's structure, with its cell estimated from like compounds, by learned potentials and a fit to DFT's volumes"}, "values": {"refractive_index_at_long_wavelengths": 2.36, "electronic_permittivity": 5.58, "refractive_index_at_589_nm": 2.52, "refractive_index_at_589_nm_by_polarisation": {"across c": 2.56, "along c": 2.46}, "birefringence_at_long_wavelengths": 0.078, "birefringence_at_589_nm": 0.102, "abbe_number": null, "onset_of_direct_absorption_at_1_per_μm_eV": 3.13, "onset_above_band_gap_eV": 0.61, "onset_of_direct_absorption_at_10_per_μm_eV": 3.34, "direct_absorption_at_589_nm_per_μm": 0, "efficiency_of_an_ideal_solar_cell_0.5_μm_thick_by_direct_absorption_percent": 2.7}, "ground_state": {"method": "r²SCAN+rVV10", "program": "dft", "energy_above_hull_meV_per_atom": 0, "magnetic_order": "none"}, "notes_on_the_results": {"notes": ["Every transition is moved up by 0.49 eV, which makes the least direct gap 3.06 eV, as in HSE06. The band gap in HSE06 is 2.53 eV, and without phonons nothing is absorbed between the two.", "The transition across r²SCAN+rVV10's least direct gap, at Γ, is allowed: its Kane energy 2|p|²/m is 1.89 eV, as a mean over polarisations (0.00 across c and 5.7 along c).", "Some polarisation reaches 1 per μm at 3.08 eV, and at 3.17 eV all of them do, a spread of 0.09 eV. By axis, it is first reached at 3.17 eV across c and 3.08 eV along c.", "Up to 10 eV, the mean ε₂, smoothed by 0.1 eV, has peaks of 6.1 at 3.7 eV, 8.0 at 5.4 eV, 5.3 at 7.9 eV and 4.5 at 9.8 eV.", "The mean index rises by 0.1544 from 656 to 486 nm, for an Abbe number of 9.9, which doesn't count, since with phonons the crystal would absorb some of that light across its indirect gap.", "Sunlight (AM1.5G) offers 5.9 mA/cm² above the band gap of 2.53 eV, of which a film 500 nm thick on a mirror, with no reflection at its front, absorbs 1.3 by direct transitions. With only the radiative loss of a perfect absorber with that gap, a film's efficiency would be 2.7%. With so indirect a gap a real film also absorbs with a phonon's help, as silicon does, and could be far more efficient.", "Spin–orbit coupling, which is left out, narrows the least direct gap by 0.08 eV, and may move the onsets by as much."]}, "run_times": {"this_property": ["HSE06 single point with band energies (4 atoms, 100 k-points, bands at 3 k-points): 13 s on 16 vCPUs (Intel Xeon).", "r²SCAN+rVV10 single point with independent-particle optics, 2 runs (4 atoms, 196 k-points): 14 s (1 k-point for the optics, 14 empty bands) and 1.9 min (25 empty bands, k·p interpolation between the k-points) on 4 vCPUs (Intel Xeon).", "Together these used 12 vCPU-minutes."]}}